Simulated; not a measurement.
{"formula": "Nb3OBr7", "space_group": "P3m1", "property": "effective masses", "method": {"name": "r²SCAN+rVV10 without spin–orbit coupling or phonons, as the bare bands' conductivity masses, averaged over each edge's carriers at 300 K", "program": "The DFT code and BoltzTraP2 26.3.1"}, "notes": ["A carrier's mass is the harmonic mean over directions.", "The distance to the next band is the least at one k-point, among the states within 0.1 eV of the edge.", "Coordinates of k are in the reciprocal axes of the conventional cell."], "caution": "Some of these results are doubtful; see the notes after them.", "structure": {"cell": {"a": 7.012, "c": 6.268}, "sites": [["Nb", "3d", 0.1301, 0.8699, 0], ["O", "1a", 0, 0, 0.2131], ["Br", "1b", "1/3", "2/3", 0.7851], ["Br", "3d", 0.5031, 0.4969, 0.2366], ["Br", "3d", 0.8299, 0.1701, 0.726]], "relaxed_in": "r²SCAN+rVV10", "starting_structure": "a calculated one from the Open Quantum Materials Database"}, "values": {"electron_mass_mₑ": 5.5, "electron_masses_by_direction_mₑ": {"in the ab plane": 9.9, "along c": 2.9}, "electron_density_of_states_mass_mₑ": 5.6, "effective_density_of_conduction_states_at_300_K_per_cm3": 3.3e+20, "conduction_bottom_at": "Γ", "distance_to_the_next_conduction_band_eV": 0.91, "hole_mass_mₑ": 6.2, "hole_masses_by_direction_mₑ": {"in the ab plane": 6.2, "along c": 6.2}, "hole_density_of_states_mass_mₑ": 14, "effective_density_of_valence_states_at_300_K_per_cm3": 1.3e+21, "valence_top_at": "near k = (0.29, 0, 0.12)", "distance_to_the_next_valence_band_eV": 0.0}, "ground_state": {"method": "r²SCAN+rVV10", "program": "dft", "energy_above_hull_meV_per_atom": 75, "magnetic_order": "none"}, "notes_on_the_results": {"notes": ["The gap of these bands, 0.87 eV, is well under HSE06's with spin–orbit coupling, 1.53, so their edges may be other states than the real ones, or have other shapes.", "The remaining notes are on the crystal's structure and ground state.", "At its size, the gap in r²SCAN+rVV10 is typically 20 to 40% too narrow, by our tests, and can be under half the real one."], "on_the_method": {"known_error": "We have no test on bands as narrow as its electrons' and holes', whose masses depend strongly on the functional, and whose real carriers often hop as small polarons."}}, "run_times": {"this_property": ["r²SCAN+rVV10 single point with band energies, 3 runs (11 atoms, 5×5×5 k-mesh): from 12 s (bands at 11 k-points) to 21 s (bands at 31 k-points) on 4 vCPUs (Intel Xeon), summing to 46 s.", "r²SCAN+rVV10 single point with band energies, 3 runs (11 atoms, 5×5×5 k-mesh): from 14 s (bands at 157 k-points) to 21 s (bands at 320 k-points) on 16 vCPUs (Intel Xeon), summing to 51 s.", "BoltzTraP2, band interpolation and Boltzmann transport (11 atoms, 4 bands, 175 irreducible k-points): 5 s on 4 vCPUs (Intel Xeon).", "Together these used 17 vCPU-minutes."]}}